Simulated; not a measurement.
{"formula": "AgCO2", "space_group": "P2_1/c", "property": "elastic stiffness", "method": {"name": "r²SCAN, from the stresses under strains of about 1% with the atoms relaxed, at 0 K", "program": "dft", "known_error": "In our tests of r²SCAN on semiconductors and insulators without moments, the bulk modulus was typically 6% from the measured one (167 crystals), and the shear modulus 4%, mostly too high (57)."}, "notes": ["The constants are the independent ones, in Voigt's notation, with x along a and y in the plane of a and b.", "The first three moduli are a polycrystal's, as Hill's means of Reuss's and Voigt's bounds, and they give the sound speeds and the Debye temperature. The hydrostatic bulk modulus is a single crystal's, in the limit of zero pressure. The minimum conductivity is Cahill's estimate of what vibrations alone would carry in the same solid fully disordered, at high temperature, and isn't the crystal's.", "An elastically stable crystal can still have unstable vibrations.", "The remaining notes are on the crystal's structure and ground state.", "r²SCAN puts Cu's and Ag's filled d levels too high, so such a compound's gap is typically 0.8 to 1.5 eV too narrow, and can close."], "caution": "Some of these results are doubtful; see the notes after them.", "values": {"bulk_modulus_GPa": 51.3, "shear_modulus_GPa": 21.4, "young_modulus_GPa": 56.3, "poisson_ratio": 0.32, "elastically_stable": true, "elastic_constants_GPa": {"C11": 43.4, "C12": 68.0, "C13": 26.4, "C22": 179, "C23": 51.9, "C33": 124, "C44": 20.6, "C55": 10.8, "C66": 40.4, "C15": 2.7, "C25": 2.7, "C35": 15.1, "C46": -1.1}, "density_g_per_cm3": 5.19, "hydrostatic_bulk_modulus_GPa": 31.6, "bulk_modulus_bounds_GPa": [31.6, 71.1], "shear_modulus_bounds_GPa": [15.0, 27.7], "universal_anisotropy_index": 5.5, "bulk_over_shear_modulus": 2.4, "young_moduli_along_x_y_z_GPa": [17.2, 71.0, 88.9], "linear_compressibilities_along_x_y_z_per_TPa": [34.2, -9.01, 6.4], "longitudinal_sound_speed_km_per_s": 3.92, "transverse_sound_speed_km_per_s": 2.03, "mean_sound_speed_km_per_s": 2.27, "debye_temperature_K": 294, "minimum_lattice_thermal_conductivity_W_per_m_K": 0.84}, "structure": {"cell": {"a": 3.348, "b": 6.308, "c": 9.456, "beta": 103.18}, "sites": [["Ag", "4e", 0.1341, 0.0047, 0.1529], ["C", "4e", 0.4024, 0.6114, 0.0027], ["O", "4e", 0.1561, 0.6724, 0.8891], ["O", "4e", 0.497, 0.2119, 0.3801]], "relaxed_in": "r²SCAN", "starting_structure": "a measured one from the Crystallography Open Database"}, "ground_state": {"method": "r²SCAN", "program": "dft", "energy_above_hull_meV_per_atom": 186, "magnetic_order": "none"}, "notes_on_the_results": {"notes": ["The crystal is so anisotropic that its polycrystal's moduli are only a rough guide."]}, "run_times": {"this_property": ["r²SCAN relaxation in a fixed cell for the elastic constants, 9 runs (16 atoms, 112 k-points): from 11 s (2 steps) to 24 s (5 steps) on 16 vCPUs (AMD EPYC), summing to 2.5 min."]}}